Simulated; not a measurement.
{"formula": "ZnS", "space_group": "F-43m", "property": "a dopant's or impurity's charge states, levels and formation energy", "of": {"defect": "Sn on S's site"}, "series": ["Guests on S's site in ZnS (F-43m)", "Sn on S's site in different crystals"], "results": {"r²SCAN": {"method": {"name": "r²SCAN supercell at one k-point, searched from several starting structures in PBEsol, corrected for its size, and set against HSE06's band edges, with the energies of the states that are stable or nearly so from a larger supercell of 128 atoms", "program": "VASP 6.6.1 for the supercells and the alignment of the band edges, and our DFT code for the host's permittivities, gap in HSE06 and competing phases, with our own scripts for the search, the relaxations and the size correction", "known_error": "As it's run here, against 16 measured levels of s and p elements on a site (12 in Si or Ge), this method was 0.09 eV off on average, or 7% of the gap (34% at worst), where guessing mid-gap is 31% off. That passed our mark. It gave no value for 2 more. The tests of the method as it's run here weren't blind: the calculation, and our rules for which values count, were refined after results on those cases had been seen, though nothing was fitted to them. Formation energies were checked only for 8 interstitial 3d metals in Si, and were 0.43 eV (16%) from measured ones on average, and mostly too low.", "formation_energies": "They are VASP's, all raised by 0.04 eV, which is our DFT code's difference from it on single points at a charge of 0, each with its own elements. That is because VASP's PAW files here are lighter."}, "values": {"host_band_gap_in_HSE06_eV": 3.38, "stable_charges": [4, 2, 1, 0, -1, -2], "further_charges_may_be_stable": true, "transition_levels": [{"charges": "+4/+2", "above_valence_band_eV": 0.51, "below_conduction_band_eV": 2.87}, {"charges": "+2/+1", "above_valence_band_eV": 0.66, "below_conduction_band_eV": 2.72}, {"charges": "+1/0", "above_valence_band_eV": 1.62, "below_conduction_band_eV": 1.75}, {"charges": "0/-1", "above_valence_band_eV": 2.3, "below_conduction_band_eV": 1.08}, {"charges": "-1/-2", "above_valence_band_eV": 3.05, "below_conduction_band_eV": 0.33}], "formation_energy_with_fermi_level_at_valence_band_top_eV": {"+4": -0.32, "+3": 0.22, "+2": 0.7, "+1": 1.36, "0": 2.98, "-1": 5.28, "-2": 8.33}, "formation_energy_with_fermi_level_in_mid_gap_eV": 2.98, "growth_for_these_energies": {"favours_the_defect": "most", "chemical_potentials_from_elements_at_0_K_eV": {"Sn": 0.0, "S": -1.97}, "in_equilibrium_with": ["elemental Sn", "elemental Zn"]}, "unpaired_electrons": {"+4": 0, "+2": null, "+1": null, "0": 2, "-1": 1, "-2": 0}, "capture_of_a_carrier": {"charge_before": 1, "captures": "electron", "zero_phonon_line_eV": 1.75, "relaxation_energy_eV": 0.47, "mean_phonon_energy_meV": 25, "huang_rhys_factor": 18.3, "classical_barrier_to_nonradiative_capture_eV": 0.89, "emission_peak_if_radiative_eV": 1.29, "emission_width_at_300_K_eV": 0.38}}, "bader_charges": {"method": "Bader's partition of r²SCAN's density in our DFT code, on VASP's structures and spins, in units of e. They are usually much smaller than formal charges.", "by_the_cell's_charge": {"+4": {"guest": 1.06, "atom_that_it_replaces": -0.97, "nearest_neighbours": [{"element": "Zn", "count": 3, "mean_charge": 0.92, "in_the_perfect_crystal": 0.97}, {"element": "S", "count": 3, "mean_charge": -0.95, "in_the_perfect_crystal": -0.97}]}, "+2": {"guest": 0.33, "atom_that_it_replaces": -0.97, "nearest_neighbours": [{"element": "Zn", "count": 4, "mean_charge": 0.82, "in_the_perfect_crystal": 0.97}]}, "+1": {"guest": 0.05, "atom_that_it_replaces": -0.97, "nearest_neighbours": [{"element": "Zn", "count": 4, "mean_charge": 0.79, "in_the_perfect_crystal": 0.97}]}, "0": {"guest": -0.12, "atom_that_it_replaces": -0.97, "nearest_neighbours": [{"element": "Zn", "count": 4, "mean_charge": 0.72, "in_the_perfect_crystal": 0.97}]}, "−1": {"guest": -0.27, "atom_that_it_replaces": -0.97, "nearest_neighbours": [{"element": "Zn", "count": 4, "mean_charge": 0.65, "in_the_perfect_crystal": 0.97}]}, "−2": {"guest": -0.37, "atom_that_it_replaces": -0.97, "nearest_neighbours": [{"element": "Zn", "count": 4, "mean_charge": 0.57, "in_the_perfect_crystal": 0.97}]}}}, "second_code": {"method": "Our DFT code repeated the stable states in r²SCAN as single points on VASP's structures and spins, with its own PAW files and its own energies of the elements. It then searched each for a lower electronic state, with the spin free and the atoms held. The structures, the band edges, any change in a larger supercell and any hydrogen-like estimate are taken from the first calculation, so those aren't checked.", "levels_above_valence_band": {"(+4/+2)": {"VASP_eV": 0.51, "dft_eV": 0.54, "difference_as_percent_of_the_gap": 0.9}, "(+2/+1)": {"VASP_eV": 0.66, "dft_eV": 0.67, "difference_as_percent_of_the_gap": 0.4}, "(+1/0)": {"VASP_eV": 1.62, "dft_eV": 1.63, "difference_as_percent_of_the_gap": 0.2}, "(0/−1)": {"VASP_eV": 2.3, "dft_eV": 2.3, "difference_as_percent_of_the_gap": 0.1}, "(−1/−2)": {"VASP_eV": 3.05, "dft_eV": 3.03, "difference_as_percent_of_the_gap": -0.6}}, "formation_energy_from_the_elements_in_mid_gap": {"VASP_eV": 4.91, "dft_eV": 4.95, "difference_as_percent": 0.7}, "search_by_charge": {"+4": "It found no state more than 0.05 eV lower.", "+2": "It found no state more than 0.05 eV lower.", "+1": "It found no state more than 0.05 eV lower.", "0": "It found no state more than 0.05 eV lower.", "−1": "It found no state more than 0.05 eV lower.", "−2": "It found no state more than 0.05 eV lower."}}, "g0w0": {"method": "Our DFT code ran G₀W₀ from r²SCAN, without spin–orbit coupling, on the host's own cell, with a k-mesh of 4×4×4, and on the defect's closed shells, with the supercell's 54 sites and one k-point. A closed shell's quasiparticle gives the level with the atoms held, and our own code corrects that for the cell's size, taking its charge as a point. VASP's energy of the relaxation that follows is added where an electron leaves, and subtracted where one arrives. A level that takes several electrons at once is the mean of its steps. These levels weren't converged in the cell's size or checked against measurements, and a d or f level can depend strongly on the functional from which G₀W₀ starts.", "host's_gap_eV": 3.76, "levels": {"(−1/−2)": {"r²SCAN's_level_as_percent_of_HSE06's_gap": 90, "G₀W₀'s_level_above_its_valence_band_eV": 3.34, "as_percent_of_its_gap": 89, "steps": [{"from_charge": -2, "to_charge": -1, "G₀W₀'s_level_with_the_atoms_held_eV": 3.14, "r²SCAN's_relaxation_energy_eV": 0.41, "change_in_a_larger_supercell_eV": -0.21}]}}}}, "HSE06": {"method": {"name": "HSE06 supercell at one k-point, with the atoms relaxed from where r²SCAN left them after a search in PBEsol, and also from where the other hybrid did, and corrected for its size, with r²SCAN's changes of energy in a larger supercell of 128 atoms", "program": "Our DFT code, after the semilocal runs in VASP 6.6.1, with our own scripts for the search, the relaxations and the size correction", "known_error": "As it's run here, against 18 measured levels of s and p elements on a site (13 in Si or Ge), this method was 0.08 eV off on average, or 9% of the gap (36% at worst), and mostly too high, where guessing mid-gap is 32% off. That passed our mark. The tests of the method as it's run here weren't blind: the calculation, and our rules for which values count, were refined after results on those cases had been seen, though nothing was fitted to them."}, "values": {"host_band_gap_eV": 3.38, "stable_charges": [4, 3, 1, 0, -1, -2], "further_charges_may_be_stable": true, "transition_levels": [{"charges": "+4/+3", "above_valence_band_eV": 0.62, "below_conduction_band_eV": 2.76}, {"charges": "+3/+1", "above_valence_band_eV": 0.67, "below_conduction_band_eV": 2.7}, {"charges": "+1/0", "above_valence_band_eV": 1.67, "below_conduction_band_eV": 1.71}, {"charges": "0/-1", "above_valence_band_eV": 2.32, "below_conduction_band_eV": 1.05}, {"charges": "-1/-2", "above_valence_band_eV": 3.04, "below_conduction_band_eV": 0.34}], "capture_of_a_carrier": {"charge_before": 1, "captures": "electron", "zero_phonon_line_eV": 1.71, "relaxation_energy_eV": 0.54, "mean_phonon_energy_meV": 25, "huang_rhys_factor": 21.6, "classical_barrier_to_nonradiative_capture_eV": 0.63, "emission_peak_if_radiative_eV": 1.17, "emission_width_at_300_K_eV": 0.41}}}, "DD-RSH-CAM": {"method": {"name": "DD-RSH-CAM supercell at one k-point, with the atoms relaxed from where r²SCAN left them after a search in PBEsol, and also from where the other hybrid did, and corrected for its size, with r²SCAN's changes of energy in a larger supercell of 128 atoms", "program": "Our DFT code, after the semilocal runs in VASP 6.6.1, with our own scripts for the search, the relaxations and the size correction", "known_error": "As it's run here, against 16 measured levels of s and p elements on a site (13 in Si or Ge), this method was 0.10 eV off on average, or 10% of the gap (42% at worst), and mostly too high, where guessing mid-gap is 31% off. That passed our mark. It gave no value for 2 more. The tests of the method as it's run here weren't blind: the calculation, and our rules for which values count, were refined after results on those cases had been seen, though nothing was fitted to them."}, "values": {"host_band_gap_eV": 4.09, "stable_charges": [4, 3, 1, 0, -1, -2], "further_charges_may_be_stable": true, "transition_levels": [{"charges": "+4/+3", "above_valence_band_eV": 1.02, "below_conduction_band_eV": 3.08}, {"charges": "+3/+1", "above_valence_band_eV": 1.12, "below_conduction_band_eV": 2.98}, {"charges": "+1/0", "above_valence_band_eV": 2.15, "below_conduction_band_eV": 1.94}, {"charges": "0/-1", "above_valence_band_eV": 2.81, "below_conduction_band_eV": 1.28}, {"charges": "-1/-2", "above_valence_band_eV": 3.57, "below_conduction_band_eV": 0.53}], "capture_of_a_carrier": {"charge_before": 0, "captures": "hole", "zero_phonon_line_eV": 2.15, "relaxation_energy_eV": 0.49, "mean_phonon_energy_meV": 27, "huang_rhys_factor": 18.0, "classical_barrier_to_nonradiative_capture_eV": 1.42, "emission_peak_if_radiative_eV": 1.66, "emission_width_at_300_K_eV": 0.39}}}}, "agreement": "The functionals r²SCAN, HSE06 and DD-RSH-CAM agree that this defect can turn positive (a donor level) or negative (an acceptor level), but not on its charges: in r²SCAN it is stable at a charge of +4, +2, +1, 0, −1 and −2; in HSE06 and DD-RSH-CAM at +4, +3, +1, 0, −1 and −2. A level counts here however deep it is, and needn't dope the crystal. Further charges may be stable in each. Of the levels that can be compared, (+4/+3) differs most: HSE06 and DD-RSH-CAM put it 18% and 25% of the way up their gaps, and differ by 7% of the gap. These results aren't independent: the hybrids start from r²SCAN's structures and spins, or from each other's, and try no other charge, and r²SCAN takes HSE06's band edges.", "formation_energy_from_the_elements_in_mid_gap": {"about": "The guest comes from its element at 0 K, and any atom that it replaces returns to its own, so no compound limits their chemical potentials. The Fermi level is in the middle of HSE06's gap, and each method has its own lowest charge there. The elements have r²SCAN's structures and magnetic orders in each method, but for weak moments and moves worth under 0.05 eV, and any change that r²SCAN found in a larger supercell is added in each. Unless it's noted otherwise, the r²SCAN and rev-vdW-DF2 values are VASP's, shifted by our DFT code's difference from it on single points in r²SCAN. The HSE06 value comes from the same code and supercells as its levels, with no dispersion forces. The rev-vdW-DF2 value comes from single points in VASP on r²SCAN's structures and spins, at each charge within 0.5 eV of the lowest in r²SCAN. HSE06's and rev-vdW-DF2's formation energies haven't been checked against measurements.", "r²SCAN": {"program": "VASP, shifted towards our DFT code", "charge": 0, "energy_eV": 4.95}, "HSE06": {"program": "our DFT code", "charge": 0, "energy_eV": 5.19, "by_charge_with_fermi_level_at_valence_band_top_eV": {"+4": 1.56, "+3": 2.17, "+1": 3.52, "0": 5.19, "−1": 7.51, "−2": 10.55}}, "rev-vdW-DF2": {"program": "VASP, shifted towards our DFT code", "charge": 0, "energy_eV": 4.69}, "agreement": {"on_the_sign": "they agree", "spread_eV": 0.5, "spread_as_percent_of_the_mean_size": 10}}, "explaining_quantities": {"about": "These are for the first supercell, and the charges that came out stable, except those whose energy is only an estimate. Each functional relaxes from the last one's structure, and stops once it's predicted to gain under 8 meV more (16 in r²SCAN, after its first step), so distances may be a few hundredths of an Å off its own minimum, or still the last one's. One k-point can split bonds that should be equal, by as much as 6% for a soft centre in a narrow gap, and so a splitting of that size doesn't show a real distortion. A guest's move off its site may be false too. Orbitals are Kohn–Sham ones at the supercell's one k-point, which misses the band edges, and count from that functional's own valence-band top with no correction for the cell's charge, so they aren't transition levels. The nearest atoms needn't all be bonded.", "host_band_edges_on_r²SCAN's_structure_with_the_mean_potentials_aligned": {"r²SCAN": {"valence_band_top_eV": 0.0, "conduction_band_bottom_eV": 2.7}, "HSE06": {"valence_band_top_eV": -0.45, "conduction_band_bottom_eV": 2.92}}, "host_static_permittivity_in_r²SCAN_principal_values": [8.5, 8.5, 8.5], "r²SCAN": {"moments_and_shares": "within VASP's atomic spheres", "nearest_atoms_of_the_replaced_atom_Å": {"Zn": [2.33, 2.33, 2.34, 2.34]}, "by_charge": {"+4": {"nearest_atoms_Å": {"S": [2.62, 2.63, 2.63], "Zn": [2.97, 2.98, 3.0]}, "guest_off_its_site_Å": 1.55, "largest_move_of_a_host_atom_Å": 0.73, "the_cell's_moment_μB": 0, "highest_filled_orbital": {"eV": -0.19, "percent_on_the_guest": 0}, "lowest_empty_orbital": {"eV": 1.95, "percent_on_the_guest": 42}}, "+2": {"is_settled": false, "no_atom_moved_in_this_functional": true, "nearest_atoms_Å": {"Zn": [2.69, 2.69, 2.76, 2.94]}, "guest_off_its_site_Å": 0.1, "largest_move_of_a_host_atom_Å": 0.5, "the_cell's_moment_μB": 2, "moment_on_the_guest_μB": 0.62, "highest_filled_orbital": {"eV": 0.43, "percent_on_the_guest": 40}, "lowest_empty_orbital": {"eV": 1.02, "percent_on_the_guest": 47}}, "+1": {"is_settled": false, "no_atom_moved_in_this_functional": true, "nearest_atoms_Å": {"Zn": [2.64, 2.64, 2.66, 2.67]}, "guest_off_its_site_Å": 0.02, "largest_move_of_a_host_atom_Å": 0.32, "the_cell's_moment_μB": 3, "moment_on_the_guest_μB": 0.87, "highest_filled_orbital": {"eV": 0.73, "percent_on_the_guest": 37}, "lowest_empty_orbital": {"eV": 1.5, "percent_on_the_guest": 43}}, "0": {"no_atom_moved_in_this_functional": true, "nearest_atoms_Å": {"Zn": [2.48, 2.51, 2.61, 2.61]}, "guest_off_its_site_Å": 0.03, "largest_move_of_a_host_atom_Å": 0.26, "the_cell's_moment_μB": 2, "moment_on_the_guest_μB": 0.57, "highest_filled_orbital": {"eV": 1.15, "percent_on_the_guest": 40}, "lowest_empty_orbital": {"eV": 1.9, "percent_on_the_guest": 40}}, "-1": {"no_atom_moved_in_this_functional": true, "nearest_atoms_Å": {"Zn": [2.43, 2.44, 2.51, 2.52]}, "guest_off_its_site_Å": 0.03, "largest_move_of_a_host_atom_Å": 0.21, "the_cell's_moment_μB": 1, "moment_on_the_guest_μB": 0.28, "highest_filled_orbital": {"eV": 1.65, "percent_on_the_guest": 38}, "lowest_empty_orbital": {"eV": 2.33, "percent_on_the_guest": 39}}, "-2": {"nearest_atoms_Å": {"Zn": [2.39, 2.4, 2.41, 2.42]}, "guest_off_its_site_Å": 0.05, "largest_move_of_a_host_atom_Å": 0.1, "the_cell's_moment_μB": 0, "highest_filled_orbital": {"eV": 2.12, "percent_on_the_guest": 36}, "lowest_empty_orbital": {"eV": 3.74, "percent_on_the_guest": 1}}}}, "HSE06": {"moments_and_shares": "Hirshfeld's and Voronoi's, in our DFT code", "nearest_atoms_of_the_replaced_atom_Å": {"Zn": [2.33, 2.33, 2.34, 2.34]}, "by_charge": {"+4": {"nearest_atoms_Å": {"S": [2.59, 2.61, 2.61], "Zn": [3.0, 3.0, 3.02]}, "guest_off_its_site_Å": 1.6, "largest_move_of_a_host_atom_Å": 0.75, "the_cell's_moment_μB": 0, "highest_filled_orbital": {"eV": -0.22, "percent_on_the_guest": 0}, "lowest_empty_orbital": {"eV": 2.65, "percent_on_the_guest": 28}}, "+3": {"nearest_atoms_Å": {"S": [2.68, 2.71, 3.28], "Zn": [2.77, 2.85, 2.91]}, "guest_off_its_site_Å": 1.19, "largest_move_of_a_host_atom_Å": 0.82, "the_cell's_moment_μB": 1, "moment_on_the_guest_μB": 0.48, "highest_filled_orbital": {"eV": 0.85, "percent_on_the_guest": 41}, "lowest_empty_orbital": {"eV": 2.21, "percent_on_the_guest": 40}}, "+1": {"nearest_atoms_Å": {"Zn": [2.68, 2.68, 2.69, 2.7]}, "guest_off_its_site_Å": 0.01, "largest_move_of_a_host_atom_Å": 0.36, "the_cell's_moment_μB": 3, "moment_on_the_guest_μB": 1.36, "highest_filled_orbital": {"eV": 0.94, "percent_on_the_guest": 37}, "lowest_empty_orbital": {"eV": 2.3, "percent_on_the_guest": 37}}, "0": {"nearest_atoms_Å": {"Zn": [2.5, 2.52, 2.65, 2.65]}, "guest_off_its_site_Å": 0.05, "largest_move_of_a_host_atom_Å": 0.28, "the_cell's_moment_μB": 2, "moment_on_the_guest_μB": 0.85, "highest_filled_orbital": {"eV": 1.41, "percent_on_the_guest": 34}, "lowest_empty_orbital": {"eV": 2.67, "percent_on_the_guest": 35}}, "-1": {"nearest_atoms_Å": {"Zn": [2.45, 2.45, 2.53, 2.53]}, "guest_off_its_site_Å": 0.06, "largest_move_of_a_host_atom_Å": 0.22, "the_cell's_moment_μB": 1, "moment_on_the_guest_μB": 0.41, "highest_filled_orbital": {"eV": 1.87, "percent_on_the_guest": 32}, "lowest_empty_orbital": {"eV": 3.06, "percent_on_the_guest": 34}}, "-2": {"nearest_atoms_Å": {"Zn": [2.41, 2.41, 2.42, 2.42]}, "guest_off_its_site_Å": 0.06, "largest_move_of_a_host_atom_Å": 0.11, "the_cell's_moment_μB": 0, "highest_filled_orbital": {"eV": 2.32, "percent_on_the_guest": 31}, "lowest_empty_orbital": {"eV": 4.46, "percent_on_the_guest": 0}}}}, "DD-RSH-CAM": {"moments_and_shares": "Hirshfeld's and Voronoi's, in our DFT code", "nearest_atoms_of_the_replaced_atom_Å": {"Zn": [2.33, 2.33, 2.34, 2.34]}, "by_charge": {"+4": {"nearest_atoms_Å": {"S": [2.6, 2.6, 2.61], "Zn": [3.0, 3.0, 3.02]}, "guest_off_its_site_Å": 1.58, "largest_move_of_a_host_atom_Å": 0.75, "the_cell's_moment_μB": 0, "highest_filled_orbital": {"eV": -0.24, "percent_on_the_guest": 0}, "lowest_empty_orbital": {"eV": 3.32, "percent_on_the_guest": 27}}, "+3": {"nearest_atoms_Å": {"S": [2.67, 2.7, 3.33], "Zn": [2.79, 2.86, 2.92]}, "guest_off_its_site_Å": 1.19, "largest_move_of_a_host_atom_Å": 0.85, "the_cell's_moment_μB": 1, "moment_on_the_guest_μB": 0.49, "highest_filled_orbital": {"eV": 0.98, "percent_on_the_guest": 43}, "lowest_empty_orbital": {"eV": 2.84, "percent_on_the_guest": 41}}, "+1": {"nearest_atoms_Å": {"Zn": [2.7, 2.7, 2.71, 2.71]}, "guest_off_its_site_Å": 0.01, "largest_move_of_a_host_atom_Å": 0.37, "the_cell's_moment_μB": 3, "moment_on_the_guest_μB": 1.41, "highest_filled_orbital": {"eV": 1.1, "percent_on_the_guest": 39}, "lowest_empty_orbital": {"eV": 3.02, "percent_on_the_guest": 39}}, "0": {"nearest_atoms_Å": {"Zn": [2.5, 2.53, 2.64, 2.64]}, "guest_off_its_site_Å": 0.04, "largest_move_of_a_host_atom_Å": 0.28, "the_cell's_moment_μB": 2, "moment_on_the_guest_μB": 0.88, "highest_filled_orbital": {"eV": 1.64, "percent_on_the_guest": 35}, "lowest_empty_orbital": {"eV": 3.35, "percent_on_the_guest": 36}}, "-1": {"nearest_atoms_Å": {"Zn": [2.45, 2.45, 2.53, 2.53]}, "guest_off_its_site_Å": 0.07, "largest_move_of_a_host_atom_Å": 0.22, "the_cell's_moment_μB": 1, "moment_on_the_guest_μB": 0.42, "highest_filled_orbital": {"eV": 2.11, "percent_on_the_guest": 34}, "lowest_empty_orbital": {"eV": 3.79, "percent_on_the_guest": 35}}, "-2": {"nearest_atoms_Å": {"Zn": [2.42, 2.42, 2.42, 2.43]}, "guest_off_its_site_Å": 0.06, "largest_move_of_a_host_atom_Å": 0.12, "the_cell's_moment_μB": 0, "highest_filled_orbital": {"eV": 2.6, "percent_on_the_guest": 32}, "lowest_empty_orbital": {"eV": 5.22, "percent_on_the_guest": 0}}}}}, "structure": {"host": {"relaxed_in": "r²SCAN", "relaxed_by": "our DFT code", "cell": {"a": 5.39}, "sites": [["Zn", "4a", 0, 0, 0], ["S", "4c", 0.25, 0.25, 0.25]], "starting_structure": "a measured one from the Crystallography Open Database"}, "defect_in_r²SCAN": {"supercell_vectors_Å": [[-8.085, 0.0, 8.085], [0.0, 8.085, 8.085], [-8.085, 8.085, 0.0]], "the_16_nearest_atoms_from_the_guest_by_charge_Å": {"+4": [["S", -1.76, -0.84, -1.76], ["S", -1.77, 1.76, 0.84], ["S", 0.84, 1.76, -1.77], ["Zn", 2.74, 0.8, -0.81], ["Zn", -0.81, 0.81, 2.75], ["Zn", -0.83, -2.77, -0.82], ["Zn", -0.46, 0.47, -3.35], ["Zn", -3.35, 0.48, -0.45], ["Zn", -0.47, 3.35, -0.47], ["S", 0.96, 1.8, 3.6], ["S", 3.6, 1.81, 0.96], ["S", 3.59, -0.96, -1.83], ["S", -1.83, -0.96, 3.6], ["S", 0.95, -3.61, -1.82], ["S", -1.82, -3.61, 0.95], ["Zn", 2.54, -2.53, 2.54]], "+2, not settled": [["Zn", -1.49, -1.51, -1.65], ["Zn", 1.64, -1.52, 1.5], ["Zn", -1.5, 1.76, 1.51], ["Zn", 1.68, 1.74, -1.67], ["S", -2.59, 0.04, 2.6], ["S", -2.64, -2.67, -0.04], ["S", 0.04, -2.68, 2.65], ["S", -2.66, 0.07, -2.79], ["S", 2.79, 0.07, 2.66], ["S", 2.79, -2.68, -0.09], ["S", 0.1, -2.68, -2.78], ["S", -2.67, 2.8, -0.11], ["S", 2.74, 0.03, -2.74], ["S", 0.12, 2.8, 2.68], ["S", 0.02, 2.77, -2.78], ["S", 2.79, 2.77, -0.01]], "+1, not settled": [["Zn", -1.53, 1.51, 1.53], ["Zn", 1.54, 1.51, -1.53], ["Zn", -1.53, -1.55, -1.53], ["Zn", 1.54, -1.55, 1.53], ["S", -0.01, 2.7, -2.72], ["S", -2.73, 2.7, -0.02], ["S", 0.02, 2.7, 2.73], ["S", 2.73, 2.7, 0.02], ["S", -2.72, 0.0, -2.72], ["S", 2.72, 0.0, 2.72], ["S", -2.72, -0.05, 2.73], ["S", 2.73, -0.05, -2.73], ["S", 0.03, -2.74, -2.72], ["S", -0.02, -2.74, 2.72], ["S", -2.72, -2.74, 0.03], ["S", 2.72, -2.74, -0.02]], "0": [["Zn", 1.47, -1.33, 1.49], ["Zn", -1.5, -1.32, -1.51], ["Zn", 1.47, 1.53, -1.52], ["Zn", -1.51, 1.53, 1.48], ["S", 2.71, -2.68, 0.01], ["S", -2.72, -2.68, -0.02], ["S", -0.02, -2.68, -2.72], ["S", 0.0, -2.69, 2.72], ["S", 2.71, 0.0, -2.73], ["S", -2.73, 0.0, 2.72], ["S", 2.71, 2.74, 0.01], ["S", 0.01, 2.74, 2.72], ["S", -2.74, 2.75, -0.03], ["S", -0.03, 2.75, -2.74], ["S", 2.76, 0.06, 2.77], ["S", -2.79, 0.06, -2.79]], "-1": [["Zn", -1.4, -1.4, -1.42], ["Zn", 1.39, -1.39, 1.44], ["Zn", 1.36, 1.6, -1.38], ["Zn", -1.36, 1.59, 1.4], ["S", 2.68, 0.07, -2.68], ["S", -2.68, 0.06, 2.69], ["S", 2.73, -2.71, 0.01], ["S", -2.73, -2.71, 0.0], ["S", -2.73, 0.01, -2.73], ["S", 0.01, -2.72, -2.74], ["S", -0.01, -2.72, 2.75], ["S", 2.73, 0.01, 2.74], ["S", -2.73, 2.78, -0.02], ["S", 2.74, 2.79, 0.04], ["S", -0.04, 2.8, -2.75], ["S", 0.05, 2.79, 2.76]], "-2": [["Zn", -1.36, -1.42, -1.36], ["Zn", 1.37, -1.42, 1.37], ["Zn", -1.4, 1.36, 1.42], ["Zn", 1.42, 1.36, -1.4], ["S", -2.72, -0.05, -2.72], ["S", 0.02, 2.71, -2.74], ["S", -2.74, 2.71, 0.02], ["S", 2.73, -0.05, 2.73], ["S", 0.0, 2.71, 2.76], ["S", 2.76, 2.71, 0.0], ["S", -2.73, -2.78, 0.02], ["S", -2.75, -0.05, 2.76], ["S", 0.01, -2.78, -2.73], ["S", 2.77, -0.05, -2.75], ["S", 0.0, -2.78, 2.74], ["S", 2.75, -2.78, 0.0]]}}}, "notes": {"on all the methods": ["Charges from +4 to −2 were calculated, in a supercell of 54 atoms whose images lie 11.4 Å apart. There, at one mean-value k-point, away from Γ, VASP relaxed 80 defect structures with PBEsol, and then, with r²SCAN, the best at each charge that the defect held. A relaxation stops, often at its first step in the second functional, once it is predicted to gain under 4 meV more in the first or 8 meV in the second (16 after its first step), and that gain is counted. One that runs out of steps may have up to 50 meV left. The size correction (after Kumagai and Oba) uses a static permittivity of 8.5. Of the structures in PBEsol, 44 began from random distortions, at charges of +4, +3, +2, +1, 0, −1 and −2. Where PBEsol left other forms near the best there, the lowest few were relaxed in r²SCAN too. Last, ten in PBEsol began from the best structure of a nearby charge. That stage found no clearly lower state that is counted. Since the first supercell's size can decide between close structures, two more of them, at charges of +4 and +2, were relaxed in r²SCAN in a larger one too. No clearly lower state came of that.", "No charge more positive than +4 was calculated, though it may reach one, so a level may be missing, and the formation energy too high.", "Only the nearest neighbours are listed, so longer bonds may be left out.", "Every value leaves out spin–orbit coupling, which in r²SCAN narrows the host's gap by 0.02 eV (1%).", "The host was relaxed with its symmetry kept. On a coarser k-mesh that both codes took, VASP's gap with the supercell's PAW files differs from our DFT code's in HSE06 by −0.023 eV (−0.7%), and in DD-RSH-CAM by −0.018 eV (−0.4%).", "DD-RSH-CAM's share of exact exchange comes from the electronic permittivity in r²SCAN, and wasn't made self-consistent. Fitted to the screening in the random-phase approximation on r²SCAN's bands, its inverse range is 1.30 Å⁻¹.", "The search can still miss a lower structure. In 91 settled defects of a random sample, twelve further random starting structures at each charge that they held lowered the least energy at some Fermi level by over 0.1 eV in 11, in r²SCAN's first supercell. The median of those falls was 0.4 eV (17% of the gap), and the largest 1.9 eV. Counting unstable charges too, 27 of 424 states fell by over 0.1 eV. This record's values include no such further random structures.", "To scale any error here, 0.1 eV is 3% of this crystal's gap in HSE06. The tests and other runs of ours that the methods' notes cite mostly used earlier builds of the programs."], "on r²SCAN": ["Aligned by the mean electrostatic potential, HSE06's valence-band top lies 0.45 eV below r²SCAN's, and its conduction-band bottom 0.22 eV above r²SCAN's, whose gap is 2.70 eV with the supercell's settings. Unless it is said below, a deep level stays put while those edges move, so its depth changes by that edge's shift.", "With r²SCAN, VASP also relaxed the states that are stable or nearly so in a larger supercell, of 128 atoms whose images lie 15.2 Å apart, and corrected them likewise. That changed their energies by −0.04 eV at +4, +0.02 eV at +3, +0.05 eV at +2, −0.05 eV at +1, +0.02 eV at 0, −0.07 eV at −1, −0.03 eV at −1 with the hole trapped and −0.28 eV at −2. The results include those changes, while the structures and the relaxation that follows a capture are the first cell's. Any other charge takes the change of the nearest one that was repeated without a trapped carrier. Counting from the valence-band top, the first cell alone gave (+4/+2) at 0.46 eV; (+2/+1) at 0.75 eV; (+1/0) at 1.55 eV; (0/−1) unsettled at 2.38 eV; (−1/−2) at 3.26 eV. A still larger cell might move (−1/−2) by up to as much again, either way.", "The level (+4/+2) takes more than one electron at once, but there the charge +3 lies 0.03 eV higher, so near that a negative U isn't shown.", "At a charge of −2, it has 4 Zn at 2.41 Å, where S had 4 Zn at 2.33 Å. At a charge of −1, with one unpaired electron and 42% of the atoms' spin on one Sn, it has 4 Zn at 2.43 to 2.52 Å, where S had 4 Zn at 2.33 Å. At a charge of 0, with two unpaired electrons and 44% of the atoms' spin on one Sn, it has 4 Zn at 2.48 to 2.61 Å, where S had 4 Zn at 2.33 Å. At a charge of +1, with three unpaired electrons and 47% of the atoms' spin on one Sn, it has 4 Zn at 2.64 to 2.67 Å, where S had 4 Zn at 2.33 Å. At a charge of +2, with two unpaired electrons and 51% of the atoms' spin on one Sn, it has 4 Zn at 2.69 to 2.94 Å, where S had 4 Zn at 2.33 Å.", "At a charge of +1 the defect can capture an electron from the conduction-band bottom, which frees 1.75 eV. The atoms then move, by 2.6 amu^½ Å in mass-weighted distance, and give 0.47 eV to phonons, so the emission peaks at 1.29 eV. Of that relaxation, 0.13 eV is the correction for the cell's size, mostly for the ions' polarisation beyond it. The motion and its forces are only those within the cell. By the forces that set off that motion, the phonons' mean energy is 25 meV, and so the Huang–Rhys factor is 18. That makes the band 0.26 eV wide at half its height in the cold, and 0.38 eV at 300 K. The two states' parabolas cross 0.89 eV up, which is the classical barrier to capture without light. Any error in HSE06's gap passes into these energies. Stiff modes rule the phonons' mean energy, so the Huang–Rhys factor is a lower bound. In our tests of an earlier version of this method in GaN, emission peaks were 0.15 to 0.9 eV too low, or 4 to 26% of its gap.", "The spin isn't settled, since in the first supercell, with no unpaired electrons the charge of +2 lies only about 0.07 eV higher than with two; and with one unpaired electron the charge of +1 lies only about 0.11 eV higher than with three.", "With the Fermi level less than 0.08 eV above the valence-band top its energy is below zero, so it would form until it had pushed the Fermi level back.", "The size correction reaches 3.4 eV in the first supercell, so the energy at a charge of +4 and +3 is less sure. Its structure at a charge of +4 isn't described here, and may differ by bonds that are broken or made. HSE06 often makes so wide a gap too narrow, by a few tenths of an eV or, in the widest, by over 2 eV, so levels may lie further from one edge or both than is given, and one just inside the true gap may be missed. The edges' error also passes into the formation energies of charged states, and of those with a shallow or localised carrier.", "The chemical potentials rest on energies at 0 K in r²SCAN, by our DFT code, of the elements, the host and any competing phases, each relaxed within its symmetry and searched for lower magnetic states in small cells. Those phases were picked from lists of known and predicted crystals by earlier calculations and learned potentials' estimates, so one may have been missed. Unmeasured cells that seem to be only the host with a little of the guest weren't counted."], "on HSE06": ["Our DFT code then relaxed the perfect cell and eleven of the defect's structures in HSE06, on the same lattice. The perfect cell's atoms hardly moved. The valence-band top is the perfect cell's highest level, moved by HSE06's step from its k-point to the true top, and the gap of 3.4 eV is HSE06's by our DFT code.", "At each structure's end our DFT code searched for a lower electronic state, with the net spin free. The atoms were held in that search, so it can miss a state that is lower only once they have moved. For the states that count it found none more than 0.03 eV lower.", "At a charge of +2 the defect was also relaxed from the structure and spin that it has in DD-RSH-CAM, which gave no clearly lower state that it holds tightly.", "With r²SCAN, VASP also relaxed the states that are stable or nearly so in a larger supercell, of 128 atoms whose images lie 15.2 Å apart, and corrected them likewise. That changed their energies by −0.04 eV at +4, +0.02 eV at +3, +0.05 eV at +2, −0.05 eV at +1, +0.02 eV at 0, −0.07 eV at −1 and −0.28 eV at −2. HSE06 wasn't run in that cell, and its energies at those charges are given the same changes. A still larger cell might move a level by up to as much again, either way. Any other charge takes the change of the nearest one that was repeated without a trapped carrier. Where its own hole is spread and not trapped, that state takes the change of the one without it.", "As the Fermi level rises through the gap, the defect's charge goes from +4 to +3, then +1, then 0, then −1, then −2. (+4/+3) lies 0.62 eV above the valence-band top and 2.76 eV below the conduction-band bottom. (+3/+1) lies 0.67 eV above the valence-band top and 2.70 eV below the conduction-band bottom. It takes more than one electron at once, but there the charge +2 lies 0.02 eV higher, so near that a negative U isn't shown. (+1/0) lies 1.67 eV above the valence-band top and 1.71 eV below the conduction-band bottom. (0/−1) lies 2.32 eV above the valence-band top and 1.05 eV below the conduction-band bottom. (−1/−2) lies 3.04 eV above the valence-band top and 0.34 eV below the conduction-band bottom.", "Counting from the valence-band top, the study from r²SCAN's energies, in the same gap, has (+4/+2) at 0.51 eV; (+2/+1) at 0.66 eV; (+1/0) at 1.62 eV; (0/−1) at 2.30 eV; (−1/−2) at 3.05 eV.", "At a charge of −2, it has 4 Zn at 2.42 Å, where S had 4 Zn at 2.33 Å. At a charge of −1, with one unpaired electron and 41% of the atoms' spin on one Sn, it has 4 Zn at 2.45 to 2.53 Å, where S had 4 Zn at 2.33 Å. At a charge of 0, with two unpaired electrons and 43% of the atoms' spin on one Sn, it has 4 Zn at 2.50 to 2.65 Å, where S had 4 Zn at 2.33 Å. At a charge of +1, with three unpaired electrons and 45% of the atoms' spin on one Sn, it has 4 Zn at 2.69 Å, where S had 4 Zn at 2.33 Å. At a charge of +3, with one unpaired electron and 48% of the atoms' spin on one Sn, it has 2 S at 2.68 to 2.71 Å and 3 Zn at 2.77 to 2.91 Å, where S had 4 Zn at 2.33 Å (of which 1 Zn is now 4.01 Å away), and lies 1.2 Å off the site, and 2 Zn atoms have moved 0.7 to 0.8 Å away from the defect's site.", "The defect's own relaxation in HSE06 gained 0.01 eV at +4, 0.02 eV at +3, 0.04 eV at +2, 0.01 eV at +1, 0.01 eV at 0, 0.00 eV at −1 and 0.01 eV at −2.", "At a charge of +1 the defect can capture an electron from the conduction-band bottom, which frees 1.71 eV. The atoms then move, by 2.9 amu^½ Å in mass-weighted distance, and give 0.54 eV to phonons, so the emission peaks at 1.17 eV. Of that relaxation, 0.13 eV is the correction for the cell's size, mostly for the ions' polarisation beyond it. The motion and its forces are only those within the cell. By the forces that set off that motion, the phonons' mean energy is 25 meV, and so the Huang–Rhys factor is 22. That makes the band 0.27 eV wide at half its height in the cold, and 0.41 eV at 300 K. The two states' parabolas cross 0.63 eV up, which is the classical barrier to capture without light. Any error in HSE06's gap passes into these energies. Stiff modes rule the phonons' mean energy, so the Huang–Rhys factor is a lower bound. This hybrid's light, as it's calculated here, wasn't checked against measurement.", "HSE06 often makes so wide a gap too narrow, by a few tenths of an eV or, in the widest, by over 2 eV, so levels may lie further from one edge or both than is given, and one just inside the true gap may be missed."], "on DD-RSH-CAM": ["Our DFT code then relaxed the perfect cell and eleven of the defect's structures in DD-RSH-CAM, on the same lattice. The perfect cell's atoms hardly moved. The valence-band top is the perfect cell's highest level, moved by DD-RSH-CAM's step from its k-point to the true top, and the gap of 4.1 eV is DD-RSH-CAM's by our DFT code. DD-RSH-CAM's share of exact exchange falls from 100% at short range to 18% at long range, which is the inverse of the crystal's electronic permittivity, and is half way between at 0.4 Å.", "At each structure's end our DFT code searched for a lower electronic state, with the net spin free. The atoms were held in that search, so it can miss a state that is lower only once they have moved. For the states that count it found none more than 0.03 eV lower.", "At a charge of +2 the defect was also relaxed from the structure and spin that it has in HSE06, which gave no clearly lower state that it holds tightly.", "With r²SCAN, VASP also relaxed the states that are stable or nearly so in a larger supercell, of 128 atoms whose images lie 15.2 Å apart, and corrected them likewise. That changed their energies by −0.04 eV at +4, +0.02 eV at +3, +0.05 eV at +2, −0.05 eV at +1, +0.02 eV at 0, −0.07 eV at −1 and −0.28 eV at −2. DD-RSH-CAM wasn't run in that cell, and its energies at those charges are given the same changes. A still larger cell might move a level by up to as much again, either way. Any other charge takes the change of the nearest one that was repeated without a trapped carrier. Where its own hole is spread and not trapped, that state takes the change of the one without it.", "As the Fermi level rises through the gap, the defect's charge goes from +4 to +3, then +1, then 0, then −1, then −2. (+4/+3) lies 1.02 eV above the valence-band top and 3.08 eV below the conduction-band bottom. (+3/+1) lies 1.12 eV above the valence-band top and 2.98 eV below the conduction-band bottom. It takes more than one electron at once, but there the charge +2 lies 0.07 eV higher, so near that a negative U isn't shown. (+1/0) lies 2.15 eV above the valence-band top and 1.94 eV below the conduction-band bottom. (0/−1) lies 2.81 eV above the valence-band top and 1.28 eV below the conduction-band bottom. (−1/−2) lies 3.57 eV above the valence-band top and 0.53 eV below the conduction-band bottom.", "Counting from the valence-band top, the study from r²SCAN's energies, in HSE06's gap of 3.4 eV, has (+4/+2) at 0.51 eV; (+2/+1) at 0.66 eV; (+1/0) at 1.62 eV; (0/−1) at 2.30 eV; (−1/−2) at 3.05 eV. That puts (+4/+2) 2.87 eV, (+2/+1) 2.72 eV, (+1/0) 1.75 eV, (0/−1) 1.08 eV and (−1/−2) 0.33 eV below HSE06's conduction-band bottom.", "At a charge of −2, it has 4 Zn at 2.42 Å, where S had 4 Zn at 2.33 Å. At a charge of −1, with one unpaired electron and 42% of the atoms' spin on one Sn, it has 4 Zn at 2.45 to 2.53 Å, where S had 4 Zn at 2.33 Å. At a charge of 0, with two unpaired electrons and 44% of the atoms' spin on one Sn, it has 4 Zn at 2.50 to 2.64 Å, where S had 4 Zn at 2.33 Å. At a charge of +1, with three unpaired electrons and 47% of the atoms' spin on one Sn, it has 4 Zn at 2.71 Å, where S had 4 Zn at 2.33 Å. At a charge of +3, with one unpaired electron and 49% of the atoms' spin on one Sn, it has 2 S at 2.67 to 2.70 Å and 3 Zn at 2.79 to 2.92 Å, where S had 4 Zn at 2.33 Å (of which 1 Zn is now 3.94 Å away), and lies 1.2 Å off the site, and 2 Zn atoms have moved 0.8 to 0.9 Å away from the defect's site.", "The defect's own relaxation in DD-RSH-CAM gained 0.02 eV at +4, 0.05 eV at +3, 0.09 eV at +2, 0.02 eV at +1, 0.02 eV at 0, 0.02 eV at −1 and 0.01 eV at −2.", "At a charge of 0 the defect can capture a hole from the valence-band top, which frees 2.15 eV. The atoms then move, by 3.2 amu^½ Å in mass-weighted distance, and give 0.49 eV to phonons, so the emission peaks at 1.66 eV. Of that relaxation, 0.13 eV is the correction for the cell's size, mostly for the ions' polarisation beyond it. The motion and its forces are only those within the cell. By the forces that set off that motion, the phonons' mean energy is 27 meV, and so the Huang–Rhys factor is 18. That makes the band 0.27 eV wide at half its height in the cold, and 0.39 eV at 300 K. The two states' parabolas cross 1.4 eV up, which is the classical barrier to capture without light. Any error in DD-RSH-CAM's gap passes into these energies. Stiff modes rule the phonons' mean energy, so the Huang–Rhys factor is a lower bound. This hybrid's light, as it's calculated here, wasn't checked against measurement."]}, "run_times": ["HSE06 single point, with a search for lower states, in our DFT code, 2 runs (54 atoms): 116 to 178 s each on 8 vCPUs (AMD EPYC).", "HSE06 relaxation, with a search for lower states, in our DFT code, 13 runs (54 atoms): 53 to 549 s each on 8 vCPUs (AMD EPYC, Intel Xeon).", "HSE06 band edges of the host in our DFT code (2 atoms): 4 s on 16 vCPUs (AMD EPYC).", "DD-RSH-CAM single point, with a search for lower states, in our DFT code, 2 runs (54 atoms): 152 to 165 s each on 8 vCPUs (AMD EPYC).", "DD-RSH-CAM relaxation, with a search for lower states, in our DFT code, 12 runs (54 atoms): 70 to 1,179 s each on 8 vCPUs (AMD EPYC, Intel Xeon).", "DD-RSH-CAM band edges of the host in our DFT code (2 atoms): 7 s on 16 vCPUs (AMD EPYC).", "HSE06 single point of a reference in our DFT code, 2 runs (2 to 32 atoms): 12 to 44 s each on 8 vCPUs (AMD EPYC).", "r²SCAN single point, with a search for lower states, in our DFT code, 7 runs (54 atoms): 25 to 223 s each on 8 vCPUs (AMD EPYC, Intel Xeon).", "r²SCAN single point of a reference in our DFT code, 2 runs (2 to 32 atoms): 5 s each on 8 vCPUs (AMD EPYC).", "G₀W₀ of the host in our DFT code (2 atoms): 7 s on 16 vCPUs (AMD EPYC).", "G₀W₀ of a doped supercell in our DFT code (54 atoms): 102 s on 16 vCPUs (AMD EPYC)."]}